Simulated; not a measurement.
{"material": "amorphous SiO₂/largely crystalline HfO₂ with an oxide layer of 50% Ba and 50% La, at 3.6×10¹⁴ cations/cm²", "family": "thinner and thicker dipole layers between amorphous silica and largely crystalline hafnia", "design": {"dopant": "La", "codopant": "Ba", "share": 50, "cations": 4}, "added_cations_1e14_per_cm2": {"Ba": 1.81, "La": 1.81}, "method": "Learned potentials made this structure. NEP89 quenched the two films, and PET-MAD relaxed them, and then, with every mass set to 25 u, melted the middle of the stack at 5000 K, held it at 3200 K for 4.5 ps, cooled it to 1400 K in 9 ps and then to 100 K, and relaxed it. r²SCAN at 500 eV (PAW, Γ point, dipole correction) then relaxed it for up to 12 steps, towards 0.12 eV/Å. Atoms tagged 0 stayed where the potentials put them, and those tagged 2 moved as one body. The undoped stacks' and crystalline oxides' values were calculated beforehand in the DFT code, with the same PAW files. A threshold shift is the vacuum step of a blank, which is the same stack with a layer of HfO₂, less this stack's. The blank's layer has as many cations as this one. What HSE06 adds to the blank is taken from a blank with eight. No cell was tested for whether bonds still join the silica to the hafnia.", "check_against_measurements": "At this dose the method failed its check. With La, Al and Y, mean shifts from the blank were 0.165 V off, where predicting no shift gives 0.166, though the three came out in the measured order. From the stack with no layer, which wasn't the check's zero, they were 0.05 V off. The measured values were interpolated or scaled from other doses, and the other elements and quantities are unchecked at this one. No measured shift was compared for Ba. Measured with La alone, in other stacks: −55 mV for each 10¹⁴/cm² (Suarez-Segovia et al., IEEE Electron Device Letters), and −0.35 V from a cap of unknown dose (Sato et al., VLSI Symposium 2008).", "limits": "There is no silicon channel, gate metal or fixed charge, and the layer was put at the interface by hand. The potentials have no explicit long-range electrostatics. PET-MAD's energies favour large dipoles more than r²SCAN's do, so it probably exaggerates differences between layers. The slab's free faces can set its gap. The melt's height is fixed by an assumed volume for each oxide, which the added thickness mostly repeats.", "note": "This is one small glass. Its step scatters from glass to glass by 0.6 to 1.2 V, depending on the layer, so only the mean of many is a prediction. A state's shares are as the DFT code divides it among the atoms, and another division would give other shares.", "zero_of_the_shifts": "The blank only adds HfO₂ to HfO₂, which should shift nothing, yet its vacuum step lies 0.21 ± 0.05 V from that of the stack with no layer, for an unknown cause. So the zero of these shifts is unsure by about that much, and those from the blank were mostly more negative than the measured ones.", "threshold_shift_of_all_cells_V": {"mean": -0.642, "standard_error": 0.069, "cells": 128, "mean_from_the_stack_with_no_layer": -0.429}, "r2SCAN": {"vacuum_step_hafnia_less_silica_eV": -1.709, "slab_gap_eV": 4.467, "highest_filled_state_shares": {"Si": 0.0, "O": 0.95, "Hf": 0.05, "Ba": 0.0, "La": 0.0}, "lowest_empty_state_shares": {"Si": 0.0, "O": 0.4, "Hf": 0.6, "Ba": 0.0, "La": 0.0}, "threshold_shift_V": -0.264, "largest_force_left_eV_per_angstrom": 0.256, "dopants": {"Ba": {"effective_coordination_number": 5.87, "oxygen_bond_angstrom": 2.696, "share_of_its_oxygens_on_Si": 0.42, "share_of_its_oxygens_on_Hf": 0.75}, "La": {"effective_coordination_number": 5.75, "oxygen_bond_angstrom": 2.448, "share_of_its_oxygens_on_Si": 0.69, "share_of_its_oxygens_on_Hf": 0.69}}, "Si_O_Si_bridges": 40, "oxygens_on_one_Si": 16, "O_O_bonds": 0}, "structure_from_the_learned_potentials": {"cell_angstrom": [10.5, 10.5, 28.0], "elements": "Si O O O O O Si Si Si O O Si O O O O Si O Si O O Si Si O O O Si O O Si O O Si Si O Si O Si O O Si Si Si O O O O O Si O O O O O O O O O Si O O O Si O Si O Si O O O Si O Hf Hf Hf O O O O O O O O O O O O Hf Hf Hf O O Hf Hf Hf O Hf Hf O Hf Hf O O O O O Hf O O O Hf Hf O Hf O O O Hf O Hf O O O O O O O O Hf O O O O O O Hf Hf Hf O Hf O O O O O O Ba Ba O O O La La", "tags": "111000101110100101011000000101000111100011001001010100101011011010010101222211222112211111121122212121211122111121112212211112222212212122211122111111111", "positions_angstrom": [[10.477, 7.444, 11.709], [8.838, 5.18, 9.931], [4.776, 10.106, 10.185], [1.648, 9.165, 5.662], [3.771, 7.743, 5.284], [7.476, 1.032, 5.925], [3.006, 4.643, 13.794], [8.667, 5.42, 8.339], [8.475, 5.268, 16.49], [5.717, 7.382, 14.51], [6.567, 3.967, 10.473], [5.131, 8.196, 6.071], [1.269, 0.856, 12.591], [7.151, 5.95, 8.219], [3.136, 3.356, 7.228], [6.791, 6.583, 10.896], [9.757, 3.975, 6.316], [9.565, 5.549, 15.313], [4.71, 3.02, 7.2], [4.678, 2.398, 11.417], [1.85, 4.286, 9.549], [0.182, 9.459, 6.278], [2.316, 7.725, 5.981], [6.136, 0.165, 7.948], [9.752, 8.157, 5.941], [8.655, 4.036, 7.505], [6.038, 0.501, 6.388], [2.274, 10.117, 10.424], [9.465, 2.635, 5.511], [1.525, 4.964, 11.053], [4.958, 1.707, 6.262], [1.26, 6.576, 5.562], [10.224, 6.617, 6.126], [3.576, 9.153, 10.712], [8.021, 4.825, 12.459], [5.738, 2.616, 10.23], [8.067, 6.8, 16.931], [5.891, 5.716, 7.23], [1.317, 1.88, 8.529], [0.708, 3.971, 7.033], [6.232, 10.393, 9.523], [7.54, 5.134, 10.948], [0.189, 0.71, 8.688], [9.818, 6.382, 7.698], [6.938, 8.665, 12.458], [0.458, 9.828, 7.854], [9.933, 0.17, 5.563], [6.719, 1.289, 10.202], [9.016, 1.282, 6.279], [0.37, 4.195, 11.878], [6.062, 6.858, 6.056], [10.387, 0.407, 10.258], [9.345, 1.273, 7.899], [4.539, 5.926, 8.121], [3.59, 7.73, 9.941], [2.402, 7.455, 7.591], [9.069, 7.796, 11.0], [9.585, 5.311, 5.388], [0.949, 10.346, 11.352], [2.291, 3.194, 14.03], [4.741, 8.423, 7.642], [3.627, 9.095, 12.301], [6.41, 8.801, 14.007], [5.104, 2.772, 8.744], [7.468, 8.049, 11.071], [5.697, 9.625, 5.565], [1.774, 3.389, 8.098], [0.984, 6.52, 10.824], [5.662, 4.224, 6.63], [10.236, 6.765, 13.161], [3.788, 7.325, 8.398], [7.153, 9.107, 9.878], [4.443, 4.441, 22.276], [7.944, 9.693, 22.294], [6.193, 1.776, 21.179], [7.943, 0.661, 20.901], [3.611, 9.694, 17.439], [10.304, 0.153, 15.3], [6.195, 8.399, 22.663], [4.444, 3.188, 20.691], [7.947, 8.443, 20.708], [1.369, 4.975, 18.102], [4.372, 7.159, 16.803], [6.191, 5.588, 22.708], [6.19, 0.342, 22.715], [6.148, 1.901, 19.128], [7.121, 4.695, 15.722], [2.539, 6.099, 17.04], [4.707, 8.369, 18.443], [5.379, 5.667, 15.625], [2.645, 7.354, 18.911], [4.443, 0.66, 20.894], [9.698, 4.673, 13.412], [0.875, 3.194, 18.534], [4.443, 9.695, 22.291], [0.943, 0.662, 20.894], [0.943, 4.442, 22.281], [7.825, 2.952, 18.594], [4.446, 8.44, 20.707], [9.885, 0.623, 17.19], [7.942, 4.441, 22.279], [2.664, 2.27, 18.881], [2.693, 0.345, 22.712], [9.765, 2.863, 14.23], [6.182, 7.051, 19.129], [4.049, 4.684, 17.054], [2.695, 7.031, 21.188], [9.69, 3.149, 22.654], [9.374, 9.229, 17.555], [2.623, 0.67, 15.102], [4.714, 3.255, 18.454], [0.833, 8.429, 18.525], [9.696, 8.401, 22.664], [7.846, 8.065, 18.524], [9.763, 1.997, 19.043], [1.185, 7.66, 16.668], [7.944, 5.916, 20.896], [9.692, 1.779, 21.183], [7.71, 9.167, 14.884], [9.695, 7.032, 21.189], [2.695, 5.59, 22.709], [0.925, 2.148, 16.738], [1.127, 10.388, 18.121], [9.758, 7.306, 19.135], [6.392, 4.268, 18.249], [2.694, 3.149, 22.646], [0.939, 3.189, 20.697], [9.694, 0.344, 22.716], [2.693, 1.778, 21.177], [7.943, 3.189, 20.694], [8.143, 1.609, 17.1], [9.693, 5.589, 22.709], [0.945, 5.914, 20.895], [2.517, 5.784, 14.922], [0.944, 8.44, 20.707], [0.864, 1.734, 14.466], [0.943, 9.696, 22.29], [6.194, 7.032, 21.187], [6.192, 3.147, 22.648], [2.82, 0.915, 17.09], [6.4, 9.328, 18.029], [9.094, 4.302, 17.644], [4.445, 5.914, 20.89], [2.693, 8.402, 22.661], [5.385, 10.087, 14.106], [4.611, 4.56, 14.161], [3.153, 8.537, 14.735], [6.599, 1.622, 15.269], [0.579, 8.928, 12.055], [4.521, 1.966, 16.941], [2.744, 5.07, 12.2], [9.617, 8.076, 15.254], [3.816, 0.97, 12.813]]}, "structure_after_r2SCAN": {"cell_angstrom": [10.5, 10.5, 28.0], "elements": "Si O O O O O Si Si Si O O Si O O O O Si O Si O O Si Si O O O Si O O Si O O Si Si O Si O Si O O Si Si Si O O O O O Si O O O O O O O O O Si O O O Si O Si O Si O O O Si O Hf Hf Hf O O O O O O O O O O O O Hf Hf Hf O O Hf Hf Hf O Hf Hf O Hf Hf O O O O O Hf O O O Hf Hf O Hf O O O Hf O Hf O O O O O O O O Hf O O O O O O Hf Hf Hf O Hf O O O O O O Ba Ba O O O La La", "tags": "111000101110100101011000000101000111100011001001010100101011011010010101222211222112211111121122212121211122111121112212211112222212212122211122111111111", "positions_angstrom": [[10.539, 7.434, 11.405], [8.927, 5.162, 9.908], [4.759, 10.196, 10.152], [1.648, 9.165, 5.662], [3.771, 7.743, 5.284], [7.476, 1.032, 5.925], [3.379, 4.549, 13.536], [8.667, 5.42, 8.339], [9.044, 5.21, 16.087], [6.266, 7.221, 14.296], [6.607, 4.04, 10.273], [5.131, 8.196, 6.071], [1.504, 0.847, 12.331], [7.151, 5.95, 8.219], [3.136, 3.356, 7.228], [7.0, 6.601, 10.943], [9.757, 3.975, 6.316], [10.265, 5.546, 15.074], [4.71, 3.02, 7.2], [4.812, 2.521, 11.446], [1.935, 4.289, 9.482], [0.182, 9.459, 6.278], [2.316, 7.725, 5.981], [6.136, 0.165, 7.948], [9.752, 8.157, 5.941], [8.655, 4.036, 7.505], [6.038, 0.501, 6.388], [2.196, 9.925, 10.15], [9.465, 2.635, 5.511], [1.721, 4.972, 10.971], [4.958, 1.707, 6.262], [1.26, 6.576, 5.562], [10.224, 6.617, 6.126], [3.57, 9.184, 10.591], [8.076, 4.536, 12.326], [5.788, 2.67, 10.196], [8.401, 6.658, 16.489], [5.891, 5.716, 7.23], [1.317, 1.88, 8.529], [0.708, 3.971, 7.033], [6.24, 10.428, 9.515], [7.618, 5.091, 10.901], [0.189, 0.71, 8.688], [9.818, 6.382, 7.698], [7.621, 8.662, 12.39], [0.458, 9.828, 7.854], [9.933, 0.17, 5.563], [6.754, 1.312, 10.211], [9.016, 1.282, 6.279], [0.581, 4.24, 11.842], [6.062, 6.858, 6.056], [10.379, 0.401, 10.252], [9.345, 1.273, 7.899], [4.539, 5.926, 8.121], [3.707, 7.717, 9.944], [2.402, 7.455, 7.591], [9.284, 7.841, 10.467], [9.585, 5.311, 5.388], [1.033, 10.283, 11.221], [2.75, 3.043, 13.767], [4.741, 8.423, 7.642], [3.55, 9.197, 12.172], [6.872, 8.673, 13.869], [5.104, 2.772, 8.744], [7.727, 8.051, 10.905], [5.697, 9.625, 5.565], [1.774, 3.389, 8.098], [1.198, 6.534, 10.723], [5.662, 4.224, 6.63], [10.021, 6.712, 12.756], [3.788, 7.325, 8.398], [7.116, 9.115, 9.855], [4.786, 4.306, 21.776], [8.286, 9.559, 21.794], [6.535, 1.642, 20.68], [8.286, 0.527, 20.402], [3.941, 9.49, 17.001], [10.47, 0.161, 14.87], [6.537, 8.264, 22.164], [4.786, 3.053, 20.191], [8.289, 8.308, 20.209], [1.689, 4.886, 17.697], [4.801, 6.92, 16.449], [6.533, 5.453, 22.209], [6.532, 0.208, 22.216], [6.493, 1.868, 18.627], [7.895, 4.607, 15.074], [2.876, 5.962, 16.625], [5.061, 8.208, 18.024], [5.974, 5.418, 15.475], [2.984, 7.218, 18.472], [4.786, 0.526, 20.394], [9.78, 4.648, 13.268], [1.18, 3.115, 18.074], [4.785, 9.56, 21.791], [1.285, 0.527, 20.395], [1.285, 4.308, 21.782], [8.13, 2.853, 18.011], [4.788, 8.306, 20.208], [10.184, 0.524, 16.808], [8.284, 4.306, 21.78], [2.991, 2.136, 18.412], [3.035, 0.21, 22.212], [10.016, 2.772, 13.939], [6.559, 6.863, 18.635], [4.298, 4.512, 16.65], [3.037, 6.896, 20.689], [10.032, 3.014, 22.155], [9.736, 9.122, 17.153], [2.78, 0.418, 14.763], [4.974, 3.044, 17.876], [1.17, 8.31, 18.062], [10.038, 8.266, 22.165], [8.193, 7.956, 18.056], [10.054, 1.876, 18.549], [1.568, 7.611, 16.215], [8.286, 5.782, 20.396], [10.035, 1.645, 20.684], [8.083, 9.156, 14.817], [10.037, 6.897, 20.69], [3.037, 5.455, 22.209], [1.23, 2.044, 16.322], [1.448, 10.277, 17.698], [10.102, 7.15, 18.643], [6.682, 4.08, 17.284], [3.037, 3.014, 22.147], [1.281, 3.054, 20.198], [10.036, 0.209, 22.216], [3.036, 1.643, 20.678], [8.285, 3.054, 20.194], [8.455, 1.529, 16.578], [10.035, 5.454, 22.21], [1.287, 5.779, 20.395], [2.718, 5.648, 14.575], [1.286, 8.305, 20.208], [1.177, 1.724, 14.156], [1.285, 9.561, 21.79], [6.536, 6.897, 20.688], [6.534, 3.012, 22.149], [3.116, 0.706, 16.697], [6.723, 9.222, 17.706], [9.528, 4.226, 17.293], [4.787, 5.779, 20.391], [3.036, 8.267, 22.162], [5.792, 9.906, 13.796], [4.981, 4.596, 13.956], [3.684, 8.298, 14.451], [7.74, 1.404, 14.237], [0.577, 8.896, 11.978], [4.772, 1.77, 16.43], [3.045, 5.003, 11.967], [10.072, 8.105, 14.781], [4.147, 0.928, 12.805]]}, "run_times": ["melt and quench of 2 cells with the learned potential PET-MAD, 64 runs (153 atoms): 1,863 to 4,908 s each on 4 vCPUs (AMD EPYC, Intel Xeon).", "r²SCAN relaxation, 128 runs (153 atoms): 119 to 816 s each on 16 vCPUs (AMD EPYC, Intel Xeon).", "HSE06 single point, 4 runs (153 atoms): 329 to 444 s each on 16 vCPUs (AMD EPYC)."]}